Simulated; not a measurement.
{"formula": "Ba2InGaS5", "space_group": "Cmc2_1", "property": "electronic permittivity and Born charges", "method": {"name": "HSE06 perturbation theory, with the ions held, on the structure from r²SCAN+rVV10", "program": "dft", "known_error": "In our tests of HSE06 on 19 crystals without moments, the electronic permittivity was typically 2% from the measured one, and at worst 35% too low."}, "notes": ["The indices and the reflectance, at normal incidence, hold well below the gap and above the vibrations, and the polarisability is by Clausius and Mossotti's relation. A single permittivity is a mean over directions, and the single index and the reflectance follow from the mean electronic permittivity. The principal indices are listed lowest first, and the birefringence is their spread.", "Tensors have x along a and y in the plane of a and b, and a Born tensor is that of the atom at its site's listed position, with a row for each direction of the field. An element's sites are numbered in the structure's order.", "The structure's stability wasn't tested in HSE06.", "The remaining notes are on the crystal's structure and ground state.", "The gap in r²SCAN+rVV10 is typically 20 to 30% too narrow, by our tests."], "caution": "Some of these results are doubtful; see the notes after them.", "structure": {"cell": {"a": 3.963, "b": 18.193, "c": 12.611}, "sites": [["Ba", "4a", 0, 0.1166, 0], ["Ba", "4a", 0, 0.1289, 0.3721], ["In", "4a", 0, 0.215, 0.659], ["Ga", "4a", 0, 0.4383, 0.2477], ["S", "4a", 0, 0.052, 0.6467], ["S", "4a", 0, 0.2899, 0.0249], ["S", "4a", 0, 0.3157, 0.3016], ["S", "4a", 0, 0.3512, 0.6839], ["S", "4a", 0, 0.4989, 0.4009]], "relaxed_in": "r²SCAN+rVV10", "starting_structure": "a calculated one from the Alexandria database"}, "values": {"electronic_permittivity": 5.26, "refractive_index": 2.29, "principal_refractive_indices": [2.256, 2.258, 2.366], "birefringence": 0.11, "reflectance_below_the_gap": 0.154, "electronic_polarisability_Å3_per_formula_unit": 31.9, "electronic_permittivity_tensor": [[5.6, 0, 0], [0, 5.1, 0], [0, 0, 5.09]], "born_charges_e": [{"site": "Ba1", "mean": 2.7, "tensor": [[2.48, 0, 0], [0, 2.63, 0.45], [0, 0.48, 2.98]]}, {"site": "Ba2", "mean": 2.79, "tensor": [[2.69, 0, 0], [0, 2.75, -0.25], [0, 0.16, 2.92]]}, {"site": "In", "mean": 3.38, "tensor": [[4.2, 0, 0], [0, 3.26, -0.27], [0, -0.28, 2.69]]}, {"site": "Ga", "mean": 2.55, "tensor": [[3.11, 0, 0], [0, 2.46, 0.34], [0, 0.43, 2.08]]}, {"site": "S1", "mean": -2.15, "tensor": [[-2.9, 0, 0], [0, -2.01, -0.12], [0, 0.08, -1.53]]}, {"site": "S2", "mean": -2.43, "tensor": [[-2.99, 0, 0], [0, -1.81, 0.14], [0, 0.17, -2.49]]}, {"site": "S3", "mean": -2.36, "tensor": [[-2.49, 0, 0], [0, -2.4, -0.12], [0, -0.2, -2.19]]}, {"site": "S4", "mean": -2.34, "tensor": [[-2.2, 0, 0], [0, -2.33, -0.01], [0, -0.05, -2.49]]}, {"site": "S5", "mean": -2.15, "tensor": [[-1.91, 0, 0], [0, -2.55, -0.17], [0, -0.16, -1.98]]}]}, "ground_state": {"method": "r²SCAN+rVV10", "program": "dft", "energy_above_hull_meV_per_atom": 29, "magnetic_order": "none"}, "notes_on_the_results": {"notes": ["Those differ slightly, which adds to the error of any difference between the runs, and can by itself fail a check.", "The field's k-mesh was a little too coarse. So HSE06's response is corrected by two thirds of the change that r²SCAN shows from that mesh to a converged one, since HSE06's electronic permittivity changed by about that share in our tests. Uncorrected, the mean electronic permittivity is 5.14."]}, "run_times": {"this_property": ["HSE06 single point (18 atoms, 10 k-points): 25 s on 16 vCPUs (Intel Xeon).", "HSE06 DFPT permittivity and Born charges with their ground state (18 atoms, 10 k-points): 15 min on 32 vCPUs (Intel Xeon).", "r²SCAN DFPT permittivity and Born charges with their ground state (18 atoms, 10 k-points): 54 s on 16 vCPUs (Intel Xeon).", "r²SCAN DFPT permittivity and Born charges with their ground state (18 atoms, 40 k-points, further k-points of its own for the field's response): 46 s on 16 vCPUs (AMD EPYC).", "Together these used 8.3 vCPU-hours."]}}